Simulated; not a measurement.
{"case": "F as an interstitial at the interface of In₀.₅Al₀.₅As on InP(001)", "method": "The results below are calculated by density functional theory, and not measured. Each follows the name of its functional. The learned potential PET-MAD relaxed 130 starting structures. From its lowest, the roomiest holes, forms found in other regions and displacements of the best, r²SCAN in our DFT code (PAW, 500 eV, Gaussian smearing of 0.1 eV) relaxed 33 to 0.02 eV/Å on a shifted 3×3 k-mesh, and gave the listed sites' values on 7×7. The cell keeps the clean superlattice's size. HSE06, also in our DFT code, ran on the whole cell at r²SCAN's structures. Its value is its difference from r²SCAN on 2×2, added to r²SCAN's. Taking that on 2×2 with another shift instead moves the energies and shifts that are given by up to 0.01 eV. For 1 of HSE06's sites our DFT code warned that a state with a gap or unpaired electrons might lie lower, which wasn't pursued. Band edges are the bulk crystal's in the same functional, placed in the cell by the potential at its atoms. For the lower density, only each region's lowest site, and any undistorted rival of a distorted one, were relaxed again by r²SCAN in a wider cell, with spin where they had it and values on 4×4. The meshes leave a change of under about 0.03 eV between the densities unresolved. A site has spin only where a moment is given. Nothing has spin–orbit coupling.", "check_against_measurements": "Eight partition energies, of B, P and As between Si or Ge and SiGe and of Be and Zn at junctions on GaAs and InP, were compared with values worked out from measured concentrations, after scaling to the measured alloy where that differed. r²SCAN had the preferred side right in all eight and missed them by 0.05 eV (root mean square), and HSE06 by 0.07 eV, against 0.12 eV for guessing no preference. Arsenic was tested only against Ge, and the values on Si are means over two ordered alloys, of which that with 25% Ge gave P no preference. No measurement tested the segregation energies to the interface itself, the shifts, the offsets, any interstitial, any other dopant or host, or any other sort of junction.", "numerical_checks": "In 13 cases at such junctions, r²SCAN single points in VASP came within 0.02 eV of our DFT code's for one segregation energy each and any shift, and a finer k-mesh moved those by up to 0.02 eV. A longer search found no lower site for that energy. In eight more, with Li, Na, Cu, Br, Tl, Pb, Sc and Cd, r²SCAN in VASP came within 0.03 eV.", "limits": "This is one ordered interface at 0 K, with one dopant atom in each cell. It has no steps, dislocations, vacancies, clusters or second phases, which can dominate a real sample, and nothing tests whether so much of the dopant would dissolve.", "interface": "Calculated figures here are r²SCAN's, unless another method is named. The cell is a coherent (001) superlattice of 28 Å of InP and 31 Å of In₀.₅Al₀.₅As, in the zinc-blende structure, at r²SCAN's lattice constant of InP (a = 5.907 Å). The In₀.₅Al₀.₅As is stretched by 0.4% in the plane. The In₀.₅Al₀.₅As is an ordered stand-in for the random alloy, in which every As has two In and two Al neighbours. Its cations have the CuAu order, along an axis in the interface's plane. At both interfaces the InP ends in In, which bonds to As. The atoms and the period were relaxed in r²SCAN from the ideal lattice's sites. No intermixed or stepped interface was tried, and there are no dislocations.", "definitions": "The segregation energy is that of the cell with F on the lowest site found at the interface, less that with it on the lowest found in one side's interior, both as an interstitial. It is negative where the dopant prefers the interface, which reaches from about 3.0 Å under the boundary to 3.0 Å over it. The boundary is the height at which InP, below, meets In₀.₅Al₀.₅As. The energies in sites count from that lowest site at the interface. Every cell is neutral and has one dopant, so in an interior too the dopants form a sheet. Its carriers can pass to the other side, 1 to 2 nm away, so that reference isn't a bulk crystal's at a set Fermi level. The shift is the rise that the dopant gives to the bands of In₀.₅Al₀.₅As against those of InP, from the electrostatic potential at each side's deep atoms, followed along its slope to the boundary. Only one of the cell's two interfaces is doped. An offset is the edge of In₀.₅Al₀.₅As less that of InP. It wasn't tried in place of In, P, As or Al, where it may lie lower.", "dopant_density_in_1e14_per_cm2": 1.43, "segregation_energy_eV": {"from the interior of InP": {"r2SCAN": -0.59, "HSE06": -0.72}, "from the interior of In₀.₅Al₀.₅As": {"r2SCAN": 0.0, "HSE06": 0.01}}, "band_offset_shift_eV": {"r2SCAN": null, "HSE06": null}, "lowest_site_at_the_interface": {"relaxed_in": "r2SCAN", "place": "the interface", "sort": "as an interstitial", "height_over_the_boundary_A": 3.7, "neighbours": "2 Al at 1.90 to 1.91 Å"}, "partition_energy_eV": {"inside In₀.₅Al₀.₅As less inside InP": {"r2SCAN": -0.59, "HSE06": -0.72}}, "band_offsets_eV": {"r2SCAN": {"clean": {"valence": 0.15, "conduction": 0.27}}, "HSE06": {"clean": {"valence": 0.19, "conduction": 0.25}}}, "at_a_lower_density_in_r2SCAN": {"dopant_density_in_1e14_per_cm2": 0.72, "segregation_energy_eV": {"from the interior of InP": -0.48, "from the interior of In₀.₅Al₀.₅As": 0.01}, "band_offset_shift_eV": null, "neighbours_at_the_interface": "2 Al at 1.92 to 1.95 Å"}, "sites": [{"relaxed_in": "r2SCAN", "place": "the interior of InP", "sort": "as an interstitial", "height_over_the_boundary_A": -17.0, "neighbours": "4 In at 2.42 to 2.43 Å", "counts_as_the_interface": false, "energy_eV": {"r2SCAN": 0.59, "HSE06": 0.72}}, {"relaxed_in": "r2SCAN", "place": "the interior of InP", "sort": "as an interstitial", "height_over_the_boundary_A": -14.1, "neighbours": "4 In at 2.43 Å", "counts_as_the_interface": false, "energy_eV": {"r2SCAN": 0.59}}, {"relaxed_in": "r2SCAN", "place": "the interface", "sort": "as an interstitial", "height_over_the_boundary_A": -2.2, "neighbours": "4 In at 2.36 to 2.51 Å", "counts_as_the_interface": true, "energy_eV": {"r2SCAN": 0.47}, "band_offset_shift_eV": {"r2SCAN": null}}, {"relaxed_in": "r2SCAN", "place": "the interface", "sort": "as an interstitial", "height_over_the_boundary_A": 0.9, "neighbours": "1 Al at 1.78 Å", "counts_as_the_interface": true, "energy_eV": {"r2SCAN": 0.14, "HSE06": 0.17}, "band_offset_shift_eV": {"r2SCAN": null, "HSE06": null}}, {"relaxed_in": "r2SCAN", "place": "the interface", "sort": "as an interstitial", "height_over_the_boundary_A": 2.1, "neighbours": "1 Al at 1.69 Å", "largest_move_of_another_atom_A": 0.9, "moment_muB": {"r2SCAN": 1.0}, "counts_as_the_interface": true, "energy_eV": {"r2SCAN": 0.33}, "band_offset_shift_eV": {"r2SCAN": -0.06}}, {"relaxed_in": "r2SCAN", "place": "the interface", "sort": "as an interstitial", "height_over_the_boundary_A": 3.7, "neighbours": "2 Al at 1.90 to 1.91 Å", "counts_as_the_interface": true, "energy_eV": {"r2SCAN": 0.0, "HSE06": 0.0}, "band_offset_shift_eV": {"r2SCAN": null, "HSE06": null}}, {"relaxed_in": "r2SCAN", "place": "the interior of In₀.₅Al₀.₅As", "sort": "as an interstitial", "height_over_the_boundary_A": 12.5, "neighbours": "2 Al at 1.91 Å", "counts_as_the_interface": false, "energy_eV": {"r2SCAN": 0.0, "HSE06": -0.01}}, {"relaxed_in": "r2SCAN", "place": "the interior of In₀.₅Al₀.₅As", "sort": "as an interstitial", "height_over_the_boundary_A": 15.4, "neighbours": "2 Al at 1.91 Å", "counts_as_the_interface": false, "energy_eV": {"r2SCAN": 0.0}}], "change_in_an_electrons_potential_energy": {"about": "In r²SCAN, with the dopant on that lowest site: the median over the other atoms in slices of 4 Å, against the deep atoms of InP.", "height_over_the_boundary_A": [-26, -22, -19, -14, -10, -6, -2, 2, 6, 10, 14, 18, 22, 26, 29], "eV": [-0.04, -0.03, -0.02, 0.0, 0.03, 0.06, 0.11, 0.22, 0.22, 0.09, 0.01, -0.03, -0.04, -0.04, -0.04]}, "why_null": ["For r²SCAN's shift, HSE06's shift, the lower density's shift and a shift in sites: the doped cell has a partly filled band or bent bands, so that the shift depends on where it's read."], "structures": {"about": "Cartesian positions in Å, both relaxed in r²SCAN. The doped one has the lowest site at the interface, and began from PET-MAD's relaxed structure. Atoms count from 1.", "cell": [[8.3534, 0.0, 0.0], [0.0, 8.3534, 0.0], [0.0, 0.0, 59.0332]], "boundary_z": 28.12, "clean": ["In 0.000 0.000 0.766", "In 4.176 4.177 0.767", "In 4.176 0.000 0.718", "In 0.000 4.177 0.719", "P 2.099 0.019 2.221", "P 6.276 4.196 2.221", "P 6.253 -0.020 2.221", "P 2.077 4.157 2.221", "In 2.088 2.088 3.719", "In 6.265 6.265 3.718", "In 2.088 6.265 3.680", "In 6.264 2.088 3.680", "P 4.185 2.090 5.176", "P 0.009 6.267 5.176", "P 4.167 6.262 5.176", "P -0.010 2.085 5.176", "In 0.000 -0.001 6.655", "In 4.176 4.176 6.655", "In 4.176 -0.001 6.650", "In 0.000 4.176 6.650", "P 2.089 0.001 8.129", "P 6.266 4.178 8.129", "P 6.264 -0.003 8.129", "P 2.087 4.174 8.129", "In 2.088 2.087 9.608", "In 6.265 6.264 9.608", "In 2.088 6.264 9.604", "In 6.265 2.088 9.604", "P 4.177 2.088 11.083", "P 0.001 6.264 11.083", "P 4.176 6.264 11.083", "P -0.001 2.087 11.083", "In 0.000 -0.001 12.560", "In 4.176 4.176 12.560", "In 4.176 -0.001 12.559", "In 0.000 4.176 12.560", "P 2.088 -0.001 14.036", "P 6.265 4.176 14.036", "P 6.265 -0.001 14.036", "P 2.088 4.176 14.036", "In 2.088 2.087 15.513", "In 6.265 6.264 15.513", "In 2.088 6.264 15.513", "In 6.265 2.087 15.513", "P 4.176 2.086 16.990", "P -0.001 6.263 16.990", "P 4.177 6.265 16.990", "P 0.000 2.088 16.990", "In 0.000 -0.001 18.464", "In 4.176 4.176 18.464", "In 4.176 -0.001 18.468", "In 0.000 4.176 18.468", "P 2.086 -0.002 19.943", "P 6.263 4.175 19.943", "P 6.267 0.000 19.943", "P 2.090 4.177 19.943", "In 2.088 2.088 21.418", "In 6.264 6.264 21.417", "In 2.088 6.264 21.422", "In 6.265 2.088 21.422", "P 4.174 2.079 22.897", "P -0.003 6.255 22.897", "P 4.179 6.274 22.897", "P 0.002 2.097 22.897", "In -0.001 0.000 24.354", "In 4.176 4.176 24.354", "In 4.176 0.000 24.392", "In -0.001 4.176 24.392", "P 2.068 -0.012 25.852", "P 6.245 4.165 25.852", "P 6.284 0.011 25.852", "P 2.107 4.188 25.852", "In 2.088 2.088 27.306", "In 6.265 6.265 27.306", "In 2.088 6.265 27.354", "In 6.265 2.089 27.354", "As 4.153 1.977 28.913", "As -0.024 6.154 28.913", "As 4.200 6.378 28.913", "As 0.023 2.201 28.913", "In -0.002 0.001 30.344", "In 4.175 4.177 30.344", "Al 4.175 0.001 30.388", "Al -0.001 4.178 30.387", "As 2.166 -0.110 31.831", "As 6.343 4.067 31.831", "As 6.185 0.112 31.831", "As 2.008 4.288 31.831", "In 2.087 2.089 33.275", "In 6.264 6.266 33.275", "Al 2.087 6.266 33.315", "Al 6.264 2.090 33.315", "As 4.255 1.998 34.761", "As 0.078 6.175 34.761", "As 4.096 6.358 34.762", "As -0.080 2.182 34.761", "In -0.001 0.002 36.224", "In 4.175 4.178 36.224", "Al 4.176 0.001 36.229", "Al -0.001 4.178 36.229", "As 2.175 -0.090 37.692", "As 6.352 4.086 37.692", "As 6.176 0.093 37.692", "As 1.999 4.270 37.692", "In 2.087 2.089 39.155", "In 6.264 6.266 39.155", "Al 2.087 6.266 39.159", "Al 6.264 2.089 39.159", "As 4.264 2.000 40.622", "As 0.087 6.177 40.622", "As 4.087 6.356 40.622", "As -0.089 2.179 40.622", "In -0.001 0.001 42.087", "In 4.175 4.178 42.088", "Al 4.176 0.002 42.088", "Al -0.001 4.178 42.088", "As 2.177 -0.088 43.553", "As 6.353 4.088 43.553", "As 6.175 0.091 43.553", "As 1.998 4.267 43.553", "In 2.087 2.090 45.018", "In 6.264 6.266 45.018", "Al 2.087 6.266 45.018", "Al 6.264 2.089 45.018", "As 4.265 2.001 46.483", "As 0.089 6.177 46.483", "As 4.086 6.354 46.484", "As -0.090 2.177 46.484", "In -0.001 0.000 47.951", "In 4.176 4.177 47.951", "Al 4.176 0.001 47.947", "Al -0.001 4.177 47.947", "As 2.179 -0.087 49.414", "As 6.356 4.089 49.414", "As 6.173 0.089 49.414", "As 1.996 4.266 49.414", "In 2.088 2.089 50.882", "In 6.264 6.266 50.881", "Al 2.088 6.266 50.877", "Al 6.264 2.089 50.877", "As 4.268 2.009 52.344", "As 0.091 6.186 52.344", "As 4.085 6.345 52.344", "As -0.092 2.168 52.344", "In 0.000 0.000 53.831", "In 4.176 4.177 53.831", "Al 4.176 0.000 53.791", "Al -0.001 4.177 53.791", "As 2.198 -0.079 55.275", "As 6.375 4.098 55.275", "As 6.154 0.079 55.275", "As 1.977 4.256 55.275", "In 2.088 2.089 56.762", "In 6.265 6.265 56.762", "Al 2.088 6.265 56.719", "Al 6.265 2.088 56.719", "As 4.288 2.112 58.193", "As 0.112 6.289 58.193", "As 4.064 6.241 58.193", "As -0.112 2.065 58.193"], "doped": ["In 0.058 -0.117 0.822", "In 4.235 4.060 0.822", "In 4.235 -0.117 0.774", "In 0.058 4.060 0.774", "P 2.157 -0.104 2.275", "P 6.334 4.073 2.275", "P 6.311 -0.142 2.275", "P 2.134 4.034 2.275", "In 2.140 1.964 3.774", "In 6.317 6.141 3.774", "In 2.140 6.141 3.735", "In 6.317 1.964 3.735", "P 4.236 1.960 5.230", "P 0.060 6.137 5.230", "P 4.218 6.132 5.230", "P 0.041 1.955 5.230", "In 0.045 -0.132 6.710", "In 4.221 4.045 6.710", "In 4.221 -0.132 6.705", "In 0.045 4.045 6.705", "P 2.133 -0.136 8.184", "P 6.310 4.041 8.183", "P 6.308 -0.140 8.183", "P 2.131 4.036 8.184", "In 2.126 1.949 9.664", "In 6.303 6.126 9.663", "In 2.126 6.126 9.659", "In 6.303 1.949 9.659", "P 4.215 1.943 11.137", "P 0.038 6.120 11.137", "P 4.213 6.119 11.137", "P 0.036 1.942 11.137", "In 0.031 -0.147 12.615", "In 4.208 4.030 12.615", "In 4.208 -0.147 12.615", "In 0.031 4.030 12.614", "P 2.118 -0.153 14.090", "P 6.295 4.024 14.090", "P 6.295 -0.154 14.091", "P 2.119 4.024 14.089", "In 2.113 1.934 15.567", "In 6.291 6.110 15.570", "In 2.112 6.110 15.568", "In 6.290 1.934 15.568", "P 4.200 1.928 17.043", "P 0.024 6.102 17.046", "P 4.200 6.105 17.043", "P 0.024 1.929 17.042", "In 0.019 -0.160 18.519", "In 4.194 4.015 18.520", "In 4.194 -0.162 18.522", "In 0.020 4.012 18.526", "P 2.104 -0.167 19.996", "P 6.279 4.007 19.995", "P 6.284 -0.165 19.993", "P 2.109 4.007 20.000", "In 2.106 1.917 21.481", "In 6.280 6.098 21.469", "In 2.097 6.097 21.476", "In 6.273 1.919 21.477", "P 4.190 1.896 22.963", "P 0.007 6.089 22.949", "P 4.191 6.097 22.940", "P 0.010 1.929 22.945", "In 0.000 -0.164 24.410", "In 4.189 4.007 24.408", "In 4.190 -0.196 24.459", "In 0.004 4.005 24.446", "P 2.070 -0.189 25.897", "P 6.253 4.006 25.905", "P 6.294 -0.187 25.920", "P 2.115 4.021 25.892", "In 2.098 1.918 27.342", "In 6.347 6.076 27.420", "In 2.033 6.090 27.414", "In 6.266 1.916 27.388", "As 4.156 1.859 28.966", "As 0.014 5.768 29.063", "As 4.186 6.280 28.904", "As 0.023 1.953 28.917", "In 0.008 -0.287 30.336", "In 4.110 4.102 30.344", "Al 4.159 -0.138 30.437", "Al -0.034 3.668 30.728", "As 2.169 -0.189 31.889", "As 6.190 4.148 31.883", "As 6.181 -0.024 31.827", "As 2.061 4.205 31.947", "In 2.291 1.999 33.399", "In 6.275 6.249 33.384", "Al 2.157 6.202 33.370", "Al 6.698 2.055 33.076", "As 4.559 1.879 34.720", "As 0.132 6.101 34.819", "As 4.126 6.282 34.879", "As 0.085 2.113 34.876", "In 0.097 -0.080 36.292", "In 4.295 4.015 36.213", "Al 4.286 -0.034 36.266", "Al 0.106 4.107 36.303", "As 2.286 -0.154 37.747", "As 6.443 4.011 37.748", "As 6.272 0.016 37.761", "As 2.131 4.198 37.733", "In 2.182 2.023 39.200", "In 6.364 6.185 39.205", "Al 2.214 6.193 39.198", "Al 6.365 2.016 39.212", "As 4.359 1.922 40.675", "As 0.200 6.093 40.661", "As 4.195 6.279 40.685", "As 0.011 2.103 40.679", "In 0.102 -0.084 42.128", "In 4.275 4.096 42.140", "Al 4.276 -0.075 42.142", "Al 0.102 4.102 42.137", "As 2.273 -0.173 43.605", "As 6.454 4.007 43.605", "As 6.279 0.008 43.602", "As 2.097 4.184 43.608", "In 2.180 2.004 45.069", "In 6.358 6.183 45.069", "Al 2.181 6.182 45.071", "Al 6.362 2.005 45.068", "As 4.359 1.911 46.533", "As 0.180 6.088 46.537", "As 4.180 6.265 46.536", "As 0.003 2.088 46.538", "In 0.087 -0.090 48.004", "In 4.264 4.086 48.002", "Al 4.264 -0.089 47.999", "Al 0.087 4.087 48.000", "As 2.266 -0.183 49.467", "As 6.442 3.994 49.467", "As 6.259 -0.007 49.467", "As 2.083 4.170 49.466", "In 2.168 1.993 50.935", "In 6.345 6.169 50.935", "Al 2.169 6.169 50.930", "Al 6.345 1.992 50.930", "As 4.347 1.908 52.398", "As 0.171 6.084 52.397", "As 4.164 6.243 52.398", "As -0.013 2.066 52.398", "In 0.073 -0.103 53.885", "In 4.250 4.074 53.886", "Al 4.250 -0.103 53.844", "Al 0.074 4.074 53.844", "As 2.271 -0.186 55.329", "As 6.448 3.990 55.329", "As 6.227 -0.030 55.328", "As 2.050 4.147 55.329", "In 2.155 1.979 56.817", "In 6.331 6.156 56.817", "Al 2.155 6.156 56.772", "Al 6.332 1.979 56.772", "As 4.355 1.997 58.247", "As 0.178 6.174 58.247", "As 4.130 6.126 58.247", "As -0.047 1.949 58.247", "F -0.153 2.172 31.896"]}, "run_times": ["r²SCAN relaxation in our DFT code, 30 runs (160 to 161 atoms): 196 to 992 s each on 16 vCPUs (AMD EPYC, Intel Xeon).", "search of the dopant's sites with the learned potential PET-MAD (160 atoms): 372 s on 16 vCPUs (Intel Xeon).", "r²SCAN relaxation in our DFT code, 11 runs (161 to 321 atoms): 171 to 1,244 s each on 32 vCPUs (AMD EPYC).", "r²SCAN single point in our DFT code, 13 runs (160 to 161 atoms): 132 to 461 s each on 32 vCPUs (AMD EPYC).", "r²SCAN single point in our DFT code, 5 runs (161 to 321 atoms): 398 to 796 s each on 60 vCPUs (Intel Xeon).", "HSE06 single point in our DFT code, 10 runs (160 to 161 atoms): 137 to 184 s each on 32 vCPUs (AMD EPYC).", "r²SCAN single point in our DFT code, 10 runs (160 to 161 atoms): 67 to 92 s each on 16 vCPUs (AMD EPYC).", "r²SCAN band edges of a bulk crystal in our DFT code, 4 runs (2 to 8 atoms): 5 to 17 s each on 16 vCPUs (AMD EPYC).", "HSE06 band edges of a bulk crystal in our DFT code, 2 runs (2 to 8 atoms): 9 to 32 s each on 16 vCPUs (AMD EPYC)."]}